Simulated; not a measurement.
{"formula": "CuNiS2", "space_group": "Cmc2_1", "property": "electric field gradients and quadrupole couplings", "method": {"name": "r²SCAN", "program": "our DFT code", "known_error": "In our tests on 74 crystals, none a known magnet or with a U, 83 quadrupole couplings lay typically 10% from the measured ones, but small ones can be far off, and in four salts with nearly degenerate d orbitals Fe's Mössbauer splittings were mostly 1.6 to 3 times too large."}, "notes": ["The gradients are for atoms at rest. Vzz is the tensor's principal value of largest size. A coupling is the size of eQVzz/h, for the isotope's tabulated quadrupole moment Q (Stone, IAEA, INDC(NDS)-0833, 2021). A site's number counts its element's sites in the structure's order.", "The gradient at Ni is less sure than the known error says. In our repeats of gradients over 0.3 × 10²¹ V/m² that passed our other checks, our DFT code's and VASP's sizes differed by over a quarter at 17 of 48 sites of Ni and 12 of 44 of Ir, against 4% of all others.", "The gradients are those of the magnetic state, whose order, uneven filling of the orbitals or slight distortion can give a site a gradient or an asymmetry that the structure's symmetry forbids. Where it makes a site's atoms differ, the largest is given. An NQR line leaves out the hyperfine field of that order, which would split it."], "caution": "Some of these results are doubtful; see the notes after them.", "structure": {"cell": {"a": 3.335, "b": 13.653, "c": 5.743}, "sites": [["Cu", "4a", 0, 0.0724, 0], ["Ni", "4a", 0, 0.3342, 0.0535], ["S", "4a", 0, 0.0813, 0.3833], ["S", "4a", 0, 0.2055, 0.7923]], "relaxed_in": "r²SCAN", "starting_structure": "a calculated one from the Alexandria database"}, "values": {"sites": {"Cu": {"Vzz_1e21_V_per_m2": 9.05, "asymmetry": 0.14, "Vzz_axis": "along a", "isotope": "63Cu", "quadrupole_coupling_size_MHz": 48.1, "highest_NQR_line_MHz": 24.2}, "Ni": {"Vzz_1e21_V_per_m2": -1.61, "asymmetry": 0.56, "isotope": "61Ni", "quadrupole_coupling_size_MHz": 6.32, "highest_NQR_line_MHz": 3.32}, "S1": {"Vzz_1e21_V_per_m2": -5.41, "asymmetry": 0.6, "isotope": "33S", "quadrupole_coupling_size_MHz": 9.07, "highest_NQR_line_MHz": 4.8}, "S2": {"Vzz_1e21_V_per_m2": 7.2, "asymmetry": 0.61, "isotope": "33S", "quadrupole_coupling_size_MHz": 12.1, "highest_NQR_line_MHz": 6.41}}}, "ground_state": {"method": "r²SCAN", "program": "our DFT code", "energy_above_hull_meV_per_atom": 20, "magnetic_order": "antiferromagnetic"}, "notes_on_the_results": {"notes": ["Among the atoms of Cu, Vzz lies along 2 different directions.", "By Löwdin's projections, Cu's d orbitals hold 9.70 electrons, and dxy + dx²−y² − (dxz + dyz)/2 − dz² is −0.12, with z along the axis of Vzz. These counts move charge from anions to cations, so they compare only between sites with like neighbours, and to about 0.03 electron. A positive imbalance makes Vzz more positive, but uneven p orbitals, which aren't counted, often outweigh it.", "At Ni, S1 and S2, a coarser mesh of k-points may change the gradient by up to a quarter, or by 0.04 × 10²¹ V/m² where it is small.", "The remaining notes are on the crystal's structure and ground state.", "DFT often gives a metal weak moments that the real one lacks, so this one's may not be real.", "The ground state's bands, in r²SCAN, touch or overlap only slightly, and that functional can close a real gap."]}, "run_times": {"this_property": ["Our DFT code, r²SCAN single point with electric field gradients, 2 runs (16 atoms, spin-polarised): 78 s (336 k-points) and 2.0 min (720 k-points) on 16 vCPUs (AMD EPYC).", "Our DFT code, r²SCAN single point (16 atoms, 400 k-points, spin-polarised): 87 s on 16 vCPUs (AMD EPYC).", "Together these used 76 vCPU-minutes."]}}